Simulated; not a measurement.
{"molecule": "Ge(O)H2", "what": "The cross section and rate for the ionisation of dihydridooxogermanium by electrons, with its polarisability, in the gas", "formula": "H2GeO", "about": "Each species is calculated as one molecule in vacuum, in its lowest form found. Molecules are chosen to fill series, and some have never been made.", "series": ["The ions of M(O)H2, in the gas", "The ions of Ge(O)X2, in the gas", "The ions of Ge(O)Hₙ, in the gas"], "method": {"structure": "The lowest form found of the neutral, a singlet, from starts that the learned potential OrbMol-v2 proposed. It was relaxed in ωB97X-D3(BJ), in PySCF.", "cross_section": "The binary-encounter-Bethe (BEB) model of Kim and Rudd (Phys. Rev. A 50, 3954), a formula with no fitted constant, on the binding and kinetic energies of Hartree–Fock orbitals from PySCF 2.15.1. Those are in def2-TZVP. The level with the largest share (96%) of the orbital that ωB97X-D3(BJ)'s ion lacks is moved to ωB97M-V's vertical ionisation energy, as is any that lies above that, and the others keep Hartree–Fock's energies, which are often too deep. The rates depend strongly on those levels, so they're rougher than the peak. It's the total over all the ions that a collision gives, but leaves out excitation followed by autoionisation. Orbitals of like energies are listed together. Atoms beyond Ne have that basis uncontracted, and SBKJC core potentials, after Huo and Kim (Chem. Phys. Lett. 319, 576). Ionisation from those cores is left out.", "on_G₀W₀'s_levels": "The same sum, on ωB97X-D3(BJ)'s orbitals in that basis, with their binding energies from PySCF's G₀W₀ (density-fitted, by analytic continuation), and with no level moved. Each estimates a band of the photoelectron spectrum, without spin–orbit coupling, though beyond about 20 eV a real band often breaks up into satellites. Levels that DFT puts deeper than 40 eV only keep DFT's energies, and are marked so. A level's make-up is Löwdin's, in the free atoms' orbitals.", "dipole_and_polarisability": "ωB97M-V without its VV10 term, in PySCF, with all electrons in x2c-TZVPPall and diffuse functions. The polarisability is the electronic part alone, from the dipole in small static fields."}, "checks_against_measurements": ["On 13 measured peak cross sections of main-group molecules (etchants, CO2 and halides of Si, Ga, Ge and Sn), BEB on Hartree–Fock's levels is off by a mean of 1.54 Å² (20.6%), and it misses the limits that were set beforehand (20% in values, 50% in their differences, and 85% of those with the right sign). Its mean signed error is -9.8%, and its largest is 3.71 Å². Its differences between related molecules are 38% off, and 10 of the 11 that are clearly not zero have the right sign. On those 13, BEB on G₀W₀'s levels is off by 22.7%, and misses the limits too. On 7 more (alcohols, oxides of nitrogen and C2H2), which are too few to judge, the two are off by 12.5% and 20.6%, or 16.1% and 19.5% with a rough value for SiMe4.", "The rates, and the cross sections away from the peak, aren't checked.", "On 240 measured photoelectron bands up to 20 eV, of 50 small closed-shell molecules with no metal (matched in order), G₀W₀ is off by a mean of 0.24 eV (1.6%) and at most 1.0 eV, which passes the limit of 3% that was set beforehand. On 58 measured first bands of closed shells, many with heavy atoms, G₀W₀ is off by a mean of 0.15 eV (1.3%) and at most 0.5 eV, which passes the limit of 3% that was set beforehand. Radicals' aren't checked.", "On 16 measured polarisabilities (of hydrides, halides, three metallocenes and OsO4), ωB97M-V is off by a mean of 0.31 Å³ (3.6%), which passes the limit of 6% that was set beforehand, as do its trends. It had no case like this one, so this counts as unchecked."], "vertical_ionisation_energy_eV": {"ωB97M-V": 10.02, "PBE0-D3(BJ)": 9.95, "r²SCAN-D4": 10.0, "B2GP-PLYP-D3(BJ)": 10.23, "CCSD(T)": 10.26}, "Hartree–Fock_orbitals_[binding_eV,kinetic_eV,electrons]": [[11.6, 48.9, 4, "moved to the ionisation energy"], [13.4, 48.7, 2], [14.7, 20.4, 2], [19.7, 16.9, 2], [33.0, 71.7, 2], [558.2, 794.7, 2]], "BEB_cross_section_Å²": {"12 eV": 0.403, "15 eV": 1.1, "20 eV": 2.41, "30 eV": 4.28, "50 eV": 5.71, "70 eV": 5.98, "100 eV": 5.79, "200 eV": 4.57, "500 eV": 2.67, "1000 eV": 1.62}, "its_peak": {"eV": 72, "Å²": 5.98}, "BEB_rate_coefficient_for_Maxwellian_electrons_m³_per_s": {"kT = 2 eV": {"value": 1.9e-16, "with_the_methods'_highest_and_lowest_ionisation_energies": [1.7e-16, 2e-16]}, "kT = 3 eV": {"value": 1.5e-15, "with_the_methods'_highest_and_lowest_ionisation_energies": [1.3e-15, 1.5e-15]}, "kT = 5 eV": {"value": 9e-15, "with_the_methods'_highest_and_lowest_ionisation_energies": [8.5e-15, 9.2e-15]}, "kT = 10 eV": {"value": 4.4e-14, "with_the_methods'_highest_and_lowest_ionisation_energies": [4.2e-14, 4.5e-14]}}, "on_G₀W₀'s_levels": {"G₀W₀_levels_[binding_eV,kinetic_eV,electrons,make-up]": [[10.4, 54.2, 2, "83% O 2p"], [11.1, 47.2, 2, "76% O 2p, 22% Ge 4p"], [12.4, 51.4, 2, "72% O 2p"], [14.0, 17.8, 2, "48% H 1s, 39% Ge 4p"], [18.4, 17.7, 2, "42% Ge 4s, 35% H 1s"], [28.0, 71.4, 2, "76% O 2s"], [521.9, 793.9, 2, "100% O 1s", "DFT's"]], "BEB_cross_section_Å²": {"12 eV": 0.22, "15 eV": 0.959, "20 eV": 2.33, "30 eV": 4.24, "50 eV": 5.73, "70 eV": 6.02, "100 eV": 5.83, "200 eV": 4.61, "500 eV": 2.7, "1000 eV": 1.63}, "its_peak": {"eV": 72, "Å²": 6.02}}, "in_ωB97M-V": {"dipole_moment_D": 4.15, "mean_polarisability_Å³": 5.1}, "atoms_in_ωB97X-D3(BJ)_Å": "Ge 0.000 0.000 0.000; O -0.584 0.495 -1.439; H -0.884 -0.260 1.230; H 1.492 -0.251 0.267", "run_times": ["ωB97X-D3(BJ) relaxations of a neutral species, with its vibrations, and its single points in four functionals and with spin–orbit coupling, and its ions at that structure, its Hartree–Fock orbitals and its dipole in small fields, in PySCF (4 atoms): 83 s on 4 vCPUs (AMD EPYC).", "ωB97X-D3(BJ) single points of a neutral and its cation, with the neutral's Hartree–Fock orbitals and G0W0 levels, in PySCF (4 atoms): 21 s on 4 vCPUs (Intel Xeon)."]}